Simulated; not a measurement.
{"formula": "KLiThBr6", "space_group": "P-31c", "property": "Bader charges", "method": {"name": "r²SCAN+rVV10, with Bader's analysis of the density", "program": "our DFT code", "known_error": "In our tests on over 100 crystals, our DFT code's and VASP's mean charges of an element differed by 0.01 e in the median, and by about 0.3 e at most, in perchlorates, where our DFT code's match a calculation with all the electrons."}, "notes": ["A Bader charge is not an oxidation state: in a salt it's usually smaller, and in an alloy it also counts how the atoms share the space.", "Our own script averages the atoms' charges, and gives any maximum of the density on a bond between two like atoms of a non-metal or metalloid to those atoms.", "The values leave out spin–orbit coupling.", "The remaining notes are on the crystal's structure and ground state.", "The gap of a halide in r²SCAN+rVV10 is typically 25 to 35% too narrow, by our tests.", "With spin–orbit coupling a gap in r²SCAN+rVV10 is usually too narrow, so it needn't be nearer the real one than the gap without."], "structure": {"cell": {"a": 7.184, "c": 13.882}, "sites": [["K", "2b", 0, 0, 0], ["Li", "2c", "1/3", "2/3", 0.25], ["Th", "2d", "2/3", "1/3", 0.25], ["Br", "12i", 0.0098, 0.3714, 0.1336]], "relaxed_in": "r²SCAN+rVV10", "starting_structure": "a calculated one from the Alexandria database"}, "values": {"mean_charges_e": {"K": 0.86, "Li": 0.91, "Th": 2.47, "Br": -0.71}, "mean_basin_volumes_Å3": {"K": 22.0, "Li": 4.0, "Th": 21.3, "Br": 42.8}}, "ground_state": {"method": "r²SCAN+rVV10", "program": "our DFT code", "energy_above_hull_meV_per_atom": 24, "magnetic_order": "none"}, "run_times": {"this_property": ["Our DFT code, r²SCAN+rVV10 single point with Bader charges (18 atoms, 75 k-points): 16 s on 16 vCPUs (Intel Xeon)."]}}